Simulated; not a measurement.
{"formula": "Ba3Sb4O", "space_group": "P2_1/c", "property": "surface energy and band edges", "of": {"face": "(0 0 1)", "termination": "Ba, with Ba at 0.33 Å and Sb at 0.52 Å beneath it as cut"}, "method": {"name": "r²SCAN+rVV10 on a slab, with HSE06 for the band edges that are marked so", "program": "dft", "known_error": "In our tests on ten faces, ionisation energies were on average 0.4 eV off in HSE06 and 0.8 in r²SCAN, and up to 1.1 and 1.7 too low (MgO), and seven faces' affinities 0.3 and 0.4 eV off on average, and up to 0.9 and 1.2; the surface energy is untested."}, "notes": ["The cut breaks 8.9 Ba–Sb (3.57 to 3.78 Å) and 2.2 Ba–O (2.55 Å) bonds per nm², for the two new faces together.", "The slab is bare and stoichiometric. A learned potential (PET-OMat) chose its cut and starting positions, from which r²SCAN+rVV10 relaxed it, with its middle held. A reconstruction may have been missed.", "The values leave out spin–orbit coupling.", "The remaining notes are on the crystal's structure and ground state.", "Without spin–orbit coupling, a narrow gap in r²SCAN+rVV10 of a compound of Sb, Te, Hg or Tl can be too wide as well as too narrow."], "structure": {"cell": {"a": 7.003, "b": 12.828, "c": 13.003, "beta": 112.5}, "sites": [["Ba", "4e", 0.1125, 0.0536, 0.2228], ["Ba", "4e", 0.2957, 0.5586, 0.0463], ["Ba", "4e", 0.3131, 0.2325, 0.981], ["Sb", "4e", 0.1523, 0.1564, 0.6864], ["Sb", "4e", 0.2036, 0.7298, 0.7642], ["Sb", "4e", 0.2208, 0.6544, 0.5627], ["Sb", "4e", 0.4325, 0.0165, 0.8422], ["O", "4e", 0.3331, 0.0872, 0.4216]], "relaxed_in": "r²SCAN+rVV10", "starting_structure": "a calculated one from the Materials Project", "slab": {"atoms": 64, "thickness_A": 24.0, "surface_cell": {"a": 7.0, "b": 12.83, "gamma": 90.0}}}, "values": {"surface_energy_J_per_m2": 0.51, "ionisation_energy_eV": 2.6, "electron_affinity_eV": 2.1, "ionisation_energy_hse06_eV": 2.71, "electron_affinity_hse06_eV": 1.95, "gap_at_face_eV": 0.51, "tensile_surface_stress_averaged_over_directions_N_per_m": 0.2, "outer_atoms_move_out_from_slab_middle_A": {"Ba": -0.15}}, "ground_state": {"method": "r²SCAN+rVV10", "program": "dft", "energy_above_hull_meV_per_atom": 0, "magnetic_order": "none"}, "run_times": {"this_property": ["The learned potential PET-OMat, first guess at the structure, which DFT may not use (32 atoms): 11 s on 4 vCPUs (AMD EPYC).", "The learned potential PET-OMat, screening and relaxations of candidate slabs, 4 runs: from 85 s (at most 128 atoms, 1 face) to 6.5 min (at most 128 atoms, 13 faces) on 16 vCPUs, summing to 15 min.", "r²SCAN+rVV10 relaxation in a fixed cell, 7 runs (cell with vacuum): from 43 s (32 atoms, 8 k-points, 8 steps) to 3.8 min (64 atoms, 18 k-points, 5 steps) on 16 vCPUs (AMD EPYC), summing to 13 min.", "r²SCAN+rVV10 relaxation in a fixed cell (96 atoms, 18 k-points, cell with vacuum, 12 steps): 11 min on 32 vCPUs (AMD EPYC).", "r²SCAN+rVV10 single point, 16 runs: from 16 s (32 atoms, 6 k-points, cell with vacuum) to 10 min (96 atoms, 32 k-points, cell with vacuum) on 16 vCPUs, summing to 36 min.", "r²SCAN+rVV10 single point with band energies, 4 runs: from 14 s (32 atoms, 16 k-points, bands at 1 k-point) to 3.2 min (64 atoms, 12 k-points, bands at 17 k-points, cell with vacuum) on 16 vCPUs (AMD EPYC), summing to 5.7 min.", "HSE06 single point with band energies (32 atoms, 6 k-points, bands at 3 k-points): 29 s on 32 vCPUs (AMD EPYC).", "HSE06 single point, 3 runs (6 k-points, cell with vacuum): from 1.9 min (32 atoms) to 10 min (64 atoms) on 16 vCPUs (AMD EPYC), summing to 14 min.", "Together these used 29 vCPU-hours.", "These runs were for 4 cuts of its faces together."]}}